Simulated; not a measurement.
{"formula": "Ba6RhAs2Cl3", "space_group": "C2/m", "property": "orbital make-up of the electronic states", "method": {"name": "r²SCAN+rVV10, with Löwdin's projections of the states", "program": "our DFT code", "known_error": "In our tests on 61 crystals, our DFT code and VASP agreed within 0.05 eV on a centre and 1 point on a share nine times in ten, but another choice of orbitals often changes a share by 10 to 60% of itself, and typically moves a centre by 0.1 eV, or by 0.3 for an early metal's d and 0.7 for a metal's p."}, "notes": ["Our DFT code projects the states on free atoms' orbitals, made orthogonal by Löwdin's method, and our own script averages over energy, so counts and shares are approximate.", "A shell's centre is the mean energy of the middle 80% of its filled states, over all its element's atoms, and its marks are the means around their 10% and 90% points. Its count includes its share of the bonds, so a formally empty shell has one too.", "Energies are from the valence-band top, and states are counted down to −12 eV, or −17 for Ba 5p, As 4s, As 4p and Cl 3p. A shell may have gaps between its marks, so its centre is a mean and needn't be a level. Weight in a distant band can pull a mark far out, and the centre too.", "The shares of the highest filled and the lowest empty state are means over any states that are degenerate with them. Those within 0.3 eV can differ, since a flatter band nearby can outweigh that state.", "The rest of the states lies in shells that aren't named, such as most elements' outer s, or in no orbital, as between the atoms. Most metals' empty p shells aren't projected on, so their neighbours' counts and shares take in part of that weight.", "The empty d shell of Ba is projected on for the shares, and not for the counts.", "The d shell of Ba is wide enough to take in part of the neighbours' states, so its weight in the filled states can be too high.", "These states are calculated without spin–orbit coupling, which would split Ba 5p.", "The remaining notes are on the crystal's structure and ground state.", "In our tests on compounds of Rh, Ir, Pd, Pt or Au with oxygen or a halogen, the gap in r²SCAN+rVV10 was typically 30 to 50% narrower than HSE06's, which may itself be too wide."], "values": {"filled_shells": {"Ba 5p": {"electrons_per_atom": 6.0, "centre_eV": -12.86, "lower_mark_eV": -13.2, "upper_mark_eV": -12.6}, "Rh 4d": {"electrons_per_atom": 9.1, "centre_eV": -0.61, "lower_mark_eV": -0.8, "upper_mark_eV": -0.4}, "As 4s": {"electrons_per_atom": 1.8, "centre_eV": -8.31, "lower_mark_eV": -9.9, "upper_mark_eV": -8.3}, "As 4p": {"electrons_per_atom": 5.0, "centre_eV": -0.4, "lower_mark_eV": -1.3, "upper_mark_eV": -0.1}, "Cl 3p": {"electrons_per_atom": 5.8, "centre_eV": -4.59, "lower_mark_eV": -4.8, "upper_mark_eV": -4.5}}, "shares_within_0.3_eV_of_the_valence_band_top_percent": {"As 4p": 51, "Ba 5d": 29, "Rh 4d": 4, "Cl 3p": 1, "the rest": 15}, "shares_within_0.3_eV_of_the_conduction_band_bottom_percent": {"Ba 5d": 77, "Rh 4d": 3, "As 4p": 3, "Cl 3p": 1, "the rest": 15}, "shares_of_the_highest_filled_state_percent": {"As 4p": 69, "Ba 5d": 26, "Cl 3p": 1, "Rh 4d": 1, "the rest": 3}, "shares_of_the_lowest_empty_state_percent": {"Ba 5d": 76, "As 4p": 4, "Cl 3p": 1, "the rest": 19}}, "structure": {"cell": {"a": 8.011, "b": 13.876, "c": 7.953, "beta": 109.65}, "sites": [["Ba", "4i", 0.2448, 0, 0.7763], ["Ba", "8j", 0.2356, 0.1602, 0.2261], ["Rh", "2a", 0, 0, 0], ["As", "4g", 0, 0.3333, 0], ["Cl", "2d", 0, 0.5, 0.5], ["Cl", "4h", 0, 0.1675, 0.5]], "relaxed_in": "r²SCAN+rVV10", "starting_structure": "a calculated one from the Alexandria database"}, "ground_state": {"method": "r²SCAN+rVV10", "program": "our DFT code", "energy_above_hull_meV_per_atom": 0, "magnetic_order": "none"}, "notes_on_the_results": {"notes": ["The highest energy at which Ba 5p holds most of the states is −12.65 eV, and the next band begins 4.25 eV above that."]}, "run_times": {"this_property": ["Our DFT code, r²SCAN+rVV10 single point with density of states, 2 runs (12 atoms, 4×4×4 k-mesh, 648-point k-mesh for the density of states): 63 s to 1.8 min each on 16 vCPUs (Intel Xeon).", "Of these, the runs added for the analysis of the shells (methods run: r²SCAN+rVV10) used 29 vCPU-minutes.", "Of these, the runs added for the analysis of the band edges (methods run: r²SCAN+rVV10) used 17 vCPU-minutes.", "A calculation may also rest on runs that weren't added for it."]}}